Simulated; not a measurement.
{"property": "hyperfine couplings of a paramagnetic defect, as ESR and ENDOR would see them", "host": "wurtzite GaN", "formula": "GaN", "defect": "Ge on a site of Ga next to Mn on a site of Ga", "symbol": "Ge_Ga–Mn_Ga", "charge": 0, "spin_S": "5/2", "method": "Every coupling is calculated by DFT, and not measured, in the plane-wave PAW program VASP 6.6.1 (a patched build), with the tensors as in Szász, Hornos, Marsman and Gali (Phys. Rev. B 88, 075202). Each is under its method's name: the screened hybrid HSE06; DD-PBE0, an unscreened hybrid with a share of 1/ε∞ = 0.184 of exact exchange (with ε∞ from r²SCAN in our DFT code); the meta-GGA r²SCAN; or the GGA PBEsol. With less exact exchange a trapped carrier tends to spread further. The cell has 156 sites, on r²SCAN's lattice from our DFT code, with the Γ point alone, a cutoff of 405 eV and the PAW files Ga_d_GW, Ge_d_GW, Mn_pv and N. The starting structure and the spin came from an earlier search over sites, shapes and spins, in r²SCAN and HSE06 in our DFT code. HSE06 relaxed it at that spin, aiming at forces under 0.05 eV/Å. Each method was then made self-consistent at that one structure and spin, from HSE06's orbitals. To show the one k-point's error, which is probably smaller in the hybrids, PBEsol was also run on a 2×2×2 Monkhorst–Pack mesh. The contact term includes VASP's perturbative term for the core's polarisation at Mn and N, which VASP finds with a GGA's potential in every method. It leaves out the frozen core's polarisation at Ga and Ge. No zero-field splitting is given, since this method can't give one for spins on heavier atoms or on separate anions. The calculation is scalar-relativistic, with no spin–orbit coupling, and so has no g shift and no orbital term. It has no vibrations either. Nuclear spins, moments and abundances are from EasySpin's table, after Stone (IAEA INDC(NDS)-0658 and 0650).", "lab_check": "For transition-metal guests' own nuclei, the method missed its check against 28 measured couplings: HSE06's median error in a coupling's size was 39%, with 8 within 30%. DD-PBE0's was 39%, r²SCAN's 51% and PBEsol's 48%. Even the 16 d³ and d⁵ ions of V to Fe, which have little orbital moment, were all too small in size in HSE06, by 30 to 57%. The 5 d⁷ and d⁸ ions of Co, Ni and Cu, whose orbital term is left out, were all too large, by 15 to 216%. For nuclei other than transition-metal guests' own, the method passed its check against 73 measured couplings of 45 centres: HSE06's median error in a coupling's size was 7%, with 65 within 30%. DD-PBE0's was 7%, r²SCAN's 10% and PBEsol's 19%. HSE06's median error in 16 measured quadrupole couplings' sizes was 8%, and 58 of 71 centres had the point group of their source's model. Signs weren't checked, and many of the measured values were read from abstracts or from others' tables. Another 8 measured centres have no finished calculation.", "known_error": "In tests in HSE06 on a few centres, the largest coupling of the atom with the most spin changed by up to 7% in a cell twice as large (5 centres, in SiC, AlN, Si₃N₄ and HfO₂), by up to 3% with a higher cutoff and finer grids (9 centres), and by under 1% when relaxed further (10). In the first two of those tests, weaker couplings changed by up to 11% and 6%. All of those were at the Γ point. For five more centres in smaller cells of InGaZnO₄, In₂O₃ and ZnO, three of them at a mean-value point, the higher cutoff and finer grids changed none by over 4%. In narrower gaps the spin reaches further, and the errors are larger: for Se⁺ in Si, in PBEsol, 512 sites on a mesh changed the nearest Si's coupling by about 20%, and a weaker one by over a factor of two. Each PAW file was tested on a few small radicals or free ions, against all-electron X2C in PySCF in the same functional, with the coupling's operator by our own code. Each isotope below has VASP's error in a for the worst test with s-like spin, and for the worst with pure p or d spin, whose a comes from polarisation alone, where there was such a test. Those errors are percentages of the all-electron HSE06 value, and a positive one lies on the side away from zero. With p or d spin, much of r²SCAN's and PBEsol's difference from HSE06 in a is this error in the core's treatment, so b and the atoms' spins compare the functionals more fairly. The field gradients weren't tested in that way. Quadrupole couplings of B, Zn, Ga, Ge and In may be somewhat off. Searching 61 defects again, with three times the random moves, found a lower state at 7 of their 183 stable charges (4%).", "definitions": "Couplings are for H = S·A·I, with the state's whole spin S, and include the sign of the isotope's magnetic moment. The isotropic part a is the contact term. The axial part b is half of the dipolar principal value of largest size, so an axial tensor has a + 2b along its axis and a − b across it. At g = 2, 28.0 MHz splits a line by 1 mT. Vzz is the electric field gradient's principal value of largest size, and η is |Vxx − Vyy|/|Vzz|. In the methods other than HSE06, b and Vzz are from the principal values whose axes lie nearest to HSE06's. An atom's spin is the net spin, in electrons, of all the space that is nearer to it than to any other atom, so a vacancy's is shared among its neighbours. The parts by angular momentum are those within its PAW sphere, which misses much of a diffuse orbital and can take in some of a neighbour's. Places are in Å from the defect's middle. They and the axes are in the Cartesian frame of the primitive cell below. A small v is a vacancy.", "notes": ["Spin lies in the d shell of Mn. Except in high-spin d⁵ and octahedral d³, the missing orbital term can change its couplings by up to a factor of three, or even their sign."], "structure_in_HSE06": {"in_words": "One Ge lies on a 4-fold site of Ga, with 4 N at 1.83 to 1.89 Å. One Mn lies on a 4-fold site of Ga, with 4 N at 2.06 to 2.11 Å. Those two atoms are 3.21 Å apart.", "atoms_as_element_x_y_z_spin": ["Ge -0.81 -1.39 -0.01 0.01", "Mn 0.81 1.39 0.01 4.57", "N -0.90 0.33 -0.65 0.06", "N 0.74 -2.27 -0.61 0.00", "N -2.34 -2.30 -0.61 0.00", "N -0.80 -1.39 1.89 0.00", "N 0.80 3.33 -0.68 0.06", "N 2.49 0.40 -0.67 0.07", "N 0.80 1.37 2.08 0.06"]}, "spin_on_all_atoms_by_element": {"HSE06": {"Ga": 0.1, "Ge": 0.01, "Mn": 4.57, "N": 0.32}, "DD-PBE0": {"Ga": 0.11, "Ge": 0.01, "Mn": 4.53, "N": 0.35}, "r²SCAN": {"Ga": 0.12, "Ge": 0.01, "Mn": 4.48, "N": 0.39}, "PBEsol": {"Ga": 0.16, "Ge": 0.02, "Mn": 4.35, "N": 0.48}, "PBEsol on the mesh": {"Ga": 0.16, "Ge": 0.02, "Mn": 4.35, "N": 0.47}}, "isotopes": {"⁵⁵Mn": {"I": "5/2", "γ/2π_MHz/T": 10.529, "Q_barn": 0.33, "natural_abundance_percent": 100.0, "tests_on_radicals": {"with pure d spin": {"all_electron_a_in_HSE06_MHz": -291, "VASP's_error_percent": {"HSE06": -9, "r²SCAN": 13, "PBEsol": 0}}}}, "⁷³Ge": {"I": "9/2", "γ/2π_MHz/T": -1.49, "Q_barn": -0.19, "natural_abundance_percent": 7.73, "tests_on_radicals": {"with s-like spin": {"all_electron_a_in_HSE06_MHz": -209, "VASP's_error_percent": {"HSE06": -3, "r²SCAN": -4, "PBEsol": 0}}, "with pure p spin": {"all_electron_a_in_HSE06_MHz": -60.2, "VASP's_error_percent": {"HSE06": -12, "r²SCAN": -18, "PBEsol": 1}}, "VASP's_error_in_b_in_HSE06_percent": -1}}, "⁶⁹Ga": {"I": "3/2", "γ/2π_MHz/T": 10.248, "Q_barn": 0.171, "natural_abundance_percent": 60.108, "tests_on_radicals": {"with s-like spin": {"all_electron_a_in_HSE06_MHz": 1783, "VASP's_error_percent": {"HSE06": -1, "r²SCAN": -3, "PBEsol": 0}}, "with pure p spin": {"all_electron_a_in_HSE06_MHz": -310, "VASP's_error_percent": {"HSE06": 22, "r²SCAN": 31, "PBEsol": 5}}, "VASP's_error_in_b_in_HSE06_percent": -2}}, "¹⁴N": {"I": "1", "γ/2π_MHz/T": 3.078, "Q_barn": 0.02044, "natural_abundance_percent": 99.632, "tests_on_radicals": {"with s-like spin": {"all_electron_a_in_HSE06_MHz": 127, "VASP's_error_percent": {"HSE06": 2, "r²SCAN": 13, "PBEsol": 5}}, "with pure p spin": {"all_electron_a_in_HSE06_MHz": 26.2, "VASP's_error_percent": {"HSE06": 6, "r²SCAN": 67, "PBEsol": 22}}, "VASP's_error_in_b_in_HSE06_percent": 3}}}, "about_the_shells": "No symmetry was imposed on the runs. The approximate point group has those of the crystal's operations that keep the nearby atoms within 0.07 Å (0.2 Å in a flexible network, if its bonds match), and the main spins and their couplings within 15%, in HSE06 or on a mesh if one was run. Spins and tensors are averaged over it, since the supercell and its k-point often have less symmetry than the defect. Where they split like nuclei by more than that, the group found is too low. A shell is the nuclei of one element that lie about as far from the defect's middle and whose principal values match within about 5% of the largest, by symmetry or by chance. Its values are their mean, and its place, neighbours and axis are those of one of them. Only the defect's own atoms, those with the most spin and the most strongly coupled are given, and none that lies nearly as close to the defect's image in the next cell. The values are for one frozen structure, whose spin can be gathered on fewer atoms than ESR finds. A real centre that hops or tunnels between like distortions shows their average, and one on another of the host's sites may differ.", "approximate_point_group": "C1", "shells": [{"nucleus": "⁵⁵Mn", "count": 1, "role": "the defect's own and the one with the most spin in HSE06", "place_Å": "0.81 1.39 0.01", "neighbours": "4 N at 2.06 to 2.11 Å", "spin_on_each_atom": {"HSE06": 4.569, "DD-PBE0": 4.528, "r²SCAN": 4.48, "PBEsol": 4.349, "PBEsol on the mesh": 4.347}, "spin_in_its_sphere_in_HSE06": {"s": 0.028, "p": 0.071, "d": 4.305}, "isotropic_a_MHz": {"HSE06": -107, "DD-PBE0": -103, "r²SCAN": -73.9, "PBEsol": -84.7, "PBEsol on the mesh": -84.6}, "core's_part_of_a_in_HSE06_MHz": -224, "axial_b_MHz": {"HSE06": -0.91, "DD-PBE0": -0.89, "r²SCAN": -0.93, "PBEsol": -0.8, "PBEsol on the mesh": -0.75}, "principal_values_in_HSE06_MHz": [-109, -107, -106], "axis_of_b_in_HSE06": "0.81 0.53 0.24", "quadrupole_coupling_eQVzz/h_MHz": {"HSE06": 16.8, "DD-PBE0": 16.6, "r²SCAN": 16.5, "PBEsol": 15.9, "PBEsol on the mesh": 15.5}, "η_in_HSE06": 0.14}, {"nucleus": "⁷³Ge", "count": 1, "role": "the defect's own", "place_Å": "-0.81 -1.39 -0.01", "from_the_nearest_atom_with_the_most_spin_Å": 3.21, "neighbours": "4 N at 1.83 to 1.89 Å", "spin_on_each_atom": {"HSE06": 0.011, "DD-PBE0": 0.012, "r²SCAN": 0.013, "PBEsol": 0.016, "PBEsol on the mesh": 0.016}, "spin_in_its_sphere_in_HSE06": {"s": 0.002, "p": 0.003, "d": 0.002}, "isotropic_a_MHz": {"HSE06": -1.76, "DD-PBE0": -1.9, "r²SCAN": -2.25, "PBEsol": -2.52, "PBEsol on the mesh": -2.77}, "axial_b_MHz": {"HSE06": -0.08, "DD-PBE0": -0.08, "r²SCAN": -0.07, "PBEsol": -0.07, "PBEsol on the mesh": -0.07}, "principal_values_in_HSE06_MHz": [-1.91, -1.73, -1.62], "axis_of_b_in_HSE06": "0.16 0.96 -0.25", "quadrupole_coupling_eQVzz/h_MHz": {"HSE06": 17.1, "DD-PBE0": 16.7, "r²SCAN": 16.1, "PBEsol": 15.3, "PBEsol on the mesh": 15.3}, "η_in_HSE06": 0.28}, {"nucleus": "⁶⁹Ga", "count": 1, "place_Å": "2.41 -1.36 0.01", "from_the_nearest_atom_with_the_most_spin_Å": 3.18, "neighbours": "4 N at 1.89 to 2.01 Å", "spin_on_each_atom": {"HSE06": 0.01, "DD-PBE0": 0.011, "r²SCAN": 0.012, "PBEsol": 0.016, "PBEsol on the mesh": 0.016}, "spin_in_its_sphere_in_HSE06": {"s": 0.002, "p": 0.003, "d": 0.003}, "isotropic_a_MHz": {"HSE06": 9.54, "DD-PBE0": 10.4, "r²SCAN": 11.8, "PBEsol": 13.9, "PBEsol on the mesh": 14.4}, "axial_b_MHz": {"HSE06": 0.57, "DD-PBE0": 0.57, "r²SCAN": 0.54, "PBEsol": 0.58, "PBEsol on the mesh": 0.57}, "principal_values_in_HSE06_MHz": [10.7, 9.39, 8.56], "axis_of_b_in_HSE06": "-0.27 0.94 -0.20", "quadrupole_coupling_eQVzz/h_MHz": {"HSE06": 19.2, "DD-PBE0": 19.0, "r²SCAN": 18.6, "PBEsol": 18.3, "PBEsol on the mesh": 18.1}, "η_in_HSE06": 0.87}, {"nucleus": "⁶⁹Ga", "count": 1, "place_Å": "-0.78 4.14 0.00", "from_the_nearest_atom_with_the_most_spin_Å": 3.18, "neighbours": "4 N at 1.90 to 1.96 Å", "spin_on_each_atom": {"HSE06": 0.01, "DD-PBE0": 0.011, "r²SCAN": 0.012, "PBEsol": 0.015, "PBEsol on the mesh": 0.015}, "spin_in_its_sphere_in_HSE06": {"s": 0.002, "p": 0.003, "d": 0.003}, "isotropic_a_MHz": {"HSE06": 8.94, "DD-PBE0": 9.65, "r²SCAN": 10.8, "PBEsol": 12.4, "PBEsol on the mesh": 13.3}, "axial_b_MHz": {"HSE06": 0.59, "DD-PBE0": 0.6, "r²SCAN": 0.57, "PBEsol": 0.62, "PBEsol on the mesh": 0.61}, "principal_values_in_HSE06_MHz": [10.1, 8.78, 7.93], "axis_of_b_in_HSE06": "0.71 -0.68 -0.20", "quadrupole_coupling_eQVzz/h_MHz": {"HSE06": -12.3, "DD-PBE0": -12.1, "r²SCAN": -11.7, "PBEsol": -11.2, "PBEsol on the mesh": -11.1}, "η_in_HSE06": 0.29}, {"nucleus": "⁶⁹Ga", "count": 1, "place_Å": "0.80 3.23 -2.58", "from_the_nearest_atom_with_the_most_spin_Å": 3.18, "neighbours": "4 N at 1.91 to 1.96 Å", "spin_on_each_atom": {"HSE06": 0.007, "DD-PBE0": 0.008, "r²SCAN": 0.008, "PBEsol": 0.011, "PBEsol on the mesh": 0.011}, "spin_in_its_sphere_in_HSE06": {"s": 0.002, "p": 0.002, "d": 0.002}, "isotropic_a_MHz": {"HSE06": 8.8, "DD-PBE0": 9.47, "r²SCAN": 10.7, "PBEsol": 11.9, "PBEsol on the mesh": 12.6}, "axial_b_MHz": {"HSE06": 0.65, "DD-PBE0": 0.65, "r²SCAN": 0.63, "PBEsol": 0.69, "PBEsol on the mesh": 0.69}, "principal_values_in_HSE06_MHz": [10.1, 8.51, 7.81], "axis_of_b_in_HSE06": "0.00 -0.24 0.97", "quadrupole_coupling_eQVzz/h_MHz": {"HSE06": -9.47, "DD-PBE0": -9.31, "r²SCAN": -8.89, "PBEsol": -8.65, "PBEsol on the mesh": -8.52}, "η_in_HSE06": 0.2}, {"nucleus": "⁶⁹Ga", "count": 1, "place_Å": "2.39 4.14 0.00", "from_the_nearest_atom_with_the_most_spin_Å": 3.17, "neighbours": "4 N at 1.91 to 1.96 Å", "spin_on_each_atom": {"HSE06": 0.01, "DD-PBE0": 0.011, "r²SCAN": 0.011, "PBEsol": 0.015, "PBEsol on the mesh": 0.015}, "spin_in_its_sphere_in_HSE06": {"s": 0.002, "p": 0.003, "d": 0.003}, "isotropic_a_MHz": {"HSE06": 8.65, "DD-PBE0": 9.37, "r²SCAN": 10.6, "PBEsol": 12.1, "PBEsol on the mesh": 12.5}, "axial_b_MHz": {"HSE06": 0.61, "DD-PBE0": 0.61, "r²SCAN": 0.59, "PBEsol": 0.65, "PBEsol on the mesh": 0.64}, "principal_values_in_HSE06_MHz": [9.86, 8.43, 7.66], "axis_of_b_in_HSE06": "0.70 0.69 0.19", "quadrupole_coupling_eQVzz/h_MHz": {"HSE06": -11.6, "DD-PBE0": -11.4, "r²SCAN": -11.0, "PBEsol": -10.5, "PBEsol on the mesh": -10.5}, "η_in_HSE06": 0.31}, {"nucleus": "⁶⁹Ga", "count": 1, "place_Å": "2.41 0.45 -2.58", "from_the_nearest_atom_with_the_most_spin_Å": 3.18, "neighbours": "4 N at 1.91 to 1.96 Å", "spin_on_each_atom": {"HSE06": 0.007, "DD-PBE0": 0.007, "r²SCAN": 0.008, "PBEsol": 0.01, "PBEsol on the mesh": 0.01}, "spin_in_its_sphere_in_HSE06": {"s": 0.002, "p": 0.002, "d": 0.002}, "isotropic_a_MHz": {"HSE06": 8.45, "DD-PBE0": 9.11, "r²SCAN": 10.3, "PBEsol": 11.6, "PBEsol on the mesh": 12.0}, "axial_b_MHz": {"HSE06": 0.64, "DD-PBE0": 0.64, "r²SCAN": 0.62, "PBEsol": 0.68, "PBEsol on the mesh": 0.67}, "principal_values_in_HSE06_MHz": [9.72, 8.17, 7.46], "axis_of_b_in_HSE06": "-0.22 0.13 0.97", "quadrupole_coupling_eQVzz/h_MHz": {"HSE06": -9.31, "DD-PBE0": -9.17, "r²SCAN": -8.77, "PBEsol": -8.56, "PBEsol on the mesh": -8.45}, "η_in_HSE06": 0.32}, {"nucleus": "¹⁴N", "count": 1, "place_Å": "-0.90 0.33 -0.65", "from_the_nearest_atom_with_the_most_spin_Å": 2.11, "neighbours": "1 Ge at 1.83 Å, 2 Ga at 1.94 to 1.95 Å and 1 Mn at 2.11 Å", "spin_on_each_atom": {"HSE06": 0.058, "DD-PBE0": 0.063, "r²SCAN": 0.069, "PBEsol": 0.082, "PBEsol on the mesh": 0.08}, "spin_in_its_sphere_in_HSE06": {"s": 0.002, "p": 0.013}, "isotropic_a_MHz": {"HSE06": 1.4, "DD-PBE0": 1.46, "r²SCAN": 2.4, "PBEsol": 1.46, "PBEsol on the mesh": 1.49}, "core's_part_of_a_in_HSE06_MHz": -0.21, "axial_b_MHz": {"HSE06": 0.36, "DD-PBE0": 0.38, "r²SCAN": 0.41, "PBEsol": 0.42, "PBEsol on the mesh": 0.43}, "principal_values_in_HSE06_MHz": [2.13, 1.1, 0.96], "axis_of_b_in_HSE06": "0.83 0.45 0.34", "quadrupole_coupling_eQVzz/h_MHz": {"HSE06": -1.95, "DD-PBE0": -1.92, "r²SCAN": -1.9, "PBEsol": -1.74, "PBEsol on the mesh": -1.75}, "η_in_HSE06": 0.8}], "agreement_between_methods": {"about": "Each is against HSE06. The overlap is 1 − Σ|s − s′|/Σ(|s| + |s′|) over all atoms, and is 1 where their spins are the same. The counts and the mean are over the shells above that have a principal value of 5 MHz or more in HSE06, and the mean is of the changes' sizes, in the principal value whose axis lies nearest to that of HSE06's largest.", "DD-PBE0": {"overlap_of_the_atoms'_spins": 0.99, "shells_with_the_same_sign_of_a": "6 of 6", "same_strongest_shell": true, "mean_change_in_the_largest_principal_value_percent": 7}, "r²SCAN": {"overlap_of_the_atoms'_spins": 0.98, "shells_with_the_same_sign_of_a": "6 of 6", "same_strongest_shell": true, "mean_change_in_the_largest_principal_value_percent": 21}, "PBEsol": {"overlap_of_the_atoms'_spins": 0.96, "shells_with_the_same_sign_of_a": "6 of 6", "same_strongest_shell": true, "mean_change_in_the_largest_principal_value_percent": 33}}, "host_crystal": {"space_group": "P6_3mc", "primitive_cell_Å": ["3.1839 0.0000 0.0000", "-1.5920 2.7574 0.0000", "0.0000 0.0000 5.1846"], "supercell_matrix": [[3, -1, 1], [-2, -3, 2], [1, -2, -2]], "nearest_image_Å": 12.6}, "run_times": ["a rough start in PBEsol or PBEsol+U, an HSE06 relaxation, and the couplings in HSE06 and then in the three other methods, and in PBEsol on a mesh, in VASP (156 atoms): 4,565 s on 32 vCPUs (AMD EPYC)."]}